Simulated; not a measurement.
{"formula": "C6H4BrNO2", "space_group": "P2_1/c", "property": "Bader charges", "method": {"name": "r²SCAN+rVV10, with Bader's analysis of the density", "program": "our DFT code", "known_error": "In our tests on over 100 crystals, our DFT code's and VASP's mean charges of an element differed by 0.01 e in the median, and by about 0.3 e at most, in perchlorates, where our DFT code's match a calculation with all the electrons."}, "notes": ["Sites are numbered by element in the order of the structure's list, and are given only where an element's atoms differ by 0.05 e or more.", "A Bader charge is not an oxidation state: in a salt it's usually smaller, and in an alloy it also counts how the atoms share the space.", "Our own script averages the atoms' charges, and gives any maximum of the density on a bond between two like atoms of a non-metal or metalloid to those atoms.", "The remaining notes are on the crystal's structure and ground state.", "In a crystal of molecules, the gap in r²SCAN+rVV10 was typically 35 to 45% narrower than by G₀W₀ in our tests."], "caution": "The crystal's structure or ground state is in some doubt; see the notes after the results.", "structure": {"cell": {"a": 3.835, "b": 12.683, "c": 12.642, "beta": 95.35}, "sites": [["C", "4e", 0.0303, 0.0557, 0.3552], ["C", "4e", 0.1396, 0.1159, 0.4432], ["C", "4e", 0.1418, 0.7362, 0.6275], ["C", "4e", 0.1781, 0.6036, 0.2261], ["C", "4e", 0.2697, 0.71, 0.22], ["C", "4e", 0.4873, 0.7417, 0.8114], ["H", "4e", 0.1081, 0.5259, 0.8493], ["H", "4e", 0.2406, 0.2227, 0.0573], ["H", "4e", 0.302, 0.085, 0.511], ["H", "4e", 0.2706, 0.5593, 0.2962], ["O", "4e", 0.3753, 0.1866, 0.1211], ["O", "4e", 0.5309, 0.6471, 0.8232], ["N", "4e", 0.0531, 0.2177, 0.4516], ["Br", "4e", 0.2345, 0.5924, 0.6011]], "relaxed_in": "r²SCAN+rVV10", "starting_structure": "a measured one from the Crystallography Open Database"}, "values": {"mean_charges_e": {"C": 0.46, "H": 0.25, "O": -1.23, "N": -1.33, "Br": 0.0}, "charges_of_unlike_sites_e": {"C1": 0.0, "C2": 0.5, "C3": 0.56, "C4": -0.01, "C5": 0.02, "C6": 1.7, "H1": 0.14, "H2": 0.64, "H3": 0.12, "H4": 0.13}, "mean_basin_volumes_Å3": {"C": 8.9, "H": 4.5, "O": 17.0, "N": 14.3, "Br": 33.2}}, "ground_state": {"method": "r²SCAN+rVV10", "program": "our DFT code", "energy_above_hull_meV_per_atom": 286, "magnetic_order": "none"}, "notes_on_the_results": {"notes": ["The remaining notes are on the crystal's structure and ground state.", "Its volume ends 6% smaller than in the measured structure from which it began. The calculation leaves out thermal and zero-point expansion.", "Another structure of this formula, a measured one (COD 8105170) in space group P2_1/c too, made of separate C₆H₄O₂NBr molecules whose atoms are bonded differently, lies 11 meV per atom below the crystal."]}, "run_times": {"this_property": ["Our DFT code, r²SCAN+rVV10 single point with Bader charges (56 atoms, 72 k-points): 31 s on 16 vCPUs (Intel Xeon)."]}}